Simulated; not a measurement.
{"material": "amorphous SiO₂/largely crystalline HfO₂ with an oxide layer of 75% Ga and 25% C", "family": "dipole layers between amorphous silica and largely crystalline hafnia", "design": {"dopant": "C", "codopant": "Ga", "share": 75}, "added_cations_1e14_per_cm2": {"C": 1.81, "Ga": 5.44}, "method": "Learned potentials made this structure. NEP89 quenched the two films, and PET-MAD relaxed them, and then, with every mass set to 25 u, melted the middle of the stack at 5000 K, held it at 3200 K for 4.5 ps, cooled it to 1400 K in 9 ps and then to 100 K, and relaxed it. r²SCAN at 500 eV (PAW, Γ point, dipole correction) then relaxed it for up to 12 steps, towards 0.12 eV/Å. Atoms tagged 0 stayed where the potentials put them, and those tagged 2 moved as one body. The undoped stacks' and crystalline oxides' values were calculated beforehand in the DFT code, with the same PAW files. A threshold shift is the vacuum step of a blank, which is the same stack with a layer of HfO₂, less this stack's. In trials with C alone, no chain of bonds joined the silica to the hafnia in 12 of 16 cells. The shift of such a cell is that of two separate faces with the oxide between them, and not of a bonded gate stack. About half of the carbon was free CO₂.", "check_against_measurements": "This method missed its check: for six elements, differences between mean shifts were 0.32 V off, where 0.25 was allowed and predicting no change gives 0.44. That supports a large change's direction, and not its size. The other quantities are unchecked. No measured shift was compared for C. No measured shift was compared for Ga.", "limits": "There is no silicon channel, gate metal or fixed charge, and the layer was put at the interface by hand. The potentials have no explicit long-range electrostatics. PET-MAD's energies favour large dipoles more than r²SCAN's do, so it probably exaggerates differences between layers. The slab's free faces can set its gap. The melt's height is fixed by an assumed volume for each oxide, which the added thickness mostly repeats.", "note": "This is one small glass. Its step scatters from glass to glass by 0.6 to 1.2 V, depending on the layer, so only the mean of many is a prediction. A state's shares are as the DFT code divides it among the atoms, and another division would give other shares.", "zero_of_the_shifts": "The blank only adds HfO₂ to HfO₂, which should shift nothing, yet its vacuum step lies 0.26 ± 0.05 V from that of the stack with no layer, for an unknown cause. So the zero of these shifts is unsure by about that much, and those from the blank were mostly more negative than the measured ones.", "threshold_shift_of_all_cells_V": {"mean": 0.051, "standard_error": 0.082, "cells": 126, "mean_from_the_stack_with_no_layer": 0.314}, "r2SCAN": {"vacuum_step_hafnia_less_silica_eV": -0.577, "slab_gap_eV": 4.122, "highest_filled_state_shares": {"Si": 0.0, "O": 0.95, "Hf": 0.05, "Ga": 0.0, "C": 0.0}, "lowest_empty_state_shares": {"Si": 0.02, "O": 0.53, "Hf": 0.14, "Ga": 0.29, "C": 0.02}, "threshold_shift_V": -1.335, "largest_force_left_eV_per_angstrom": 0.078, "dopants": {"C": {"effective_coordination_number": 2.97, "oxygen_bond_angstrom": 1.285, "share_of_its_oxygens_on_Si": 0.17, "share_of_its_oxygens_on_Hf": 0.17}, "Ga": {"effective_coordination_number": 3.9, "oxygen_bond_angstrom": 1.856, "share_of_its_oxygens_on_Si": 0.42, "share_of_its_oxygens_on_Hf": 0.37}}, "Si_O_Si_bridges": 43, "oxygens_on_one_Si": 9, "O_O_bonds": 0}, "structure_from_the_learned_potentials": {"cell_angstrom": [10.5, 10.5, 29.0], "elements": "Si Si O O O O Si Si O Si Si Si O O Si O O O O O Si Si Si O Si Si O O Si Si O Si O O O O O Si Si O O O O O O O O O O O Si O Si O O O Si O O O Si O O O O O O O O Si Si O O O O O O O O Hf Hf O Hf Hf O O Hf O O Hf Hf O O O Hf O O O O O O O Hf O O Hf Hf Hf Hf O O Hf Hf O O O Hf Hf O O O O O O Hf O O Hf Hf O O O O Hf O O Hf O O O Hf O Hf O O O O O Ga O O Ga O O O Ga O O O C O Ga Ga Ga C", "tags": "010100010111011111010101011000001110111100011011101101011010000110011010122222112222222112211212121211111112222112212221112122121212211111221111111111111111111111111", "positions_angstrom": [[0.085, 1.847, 6.262], [1.128, 8.222, 9.291], [5.733, 1.923, 8.924], [1.377, 2.995, 11.342], [9.48, 2.924, 5.63], [9.494, 8.159, 6.202], [8.336, 3.964, 6.257], [1.009, 10.0, 11.519], [6.788, 7.422, 5.972], [2.99, 3.203, 11.307], [6.711, 2.066, 10.216], [3.642, 0.393, 12.457], [6.843, 3.628, 5.683], [3.134, 7.13, 11.63], [4.43, 8.065, 11.268], [3.231, 4.562, 12.206], [5.686, 7.486, 12.089], [8.617, 0.403, 12.165], [8.656, 5.58, 6.153], [0.043, 8.954, 12.22], [0.212, 9.227, 6.553], [0.152, 4.07, 11.224], [4.4, 2.756, 8.529], [9.383, 3.908, 12.209], [8.275, 7.118, 6.634], [8.752, 7.808, 9.656], [1.816, 9.166, 10.396], [4.267, 8.167, 5.19], [3.259, 9.254, 5.941], [3.869, 7.798, 8.309], [1.657, 8.867, 5.829], [5.261, 3.991, 5.944], [7.229, 2.877, 13.375], [7.963, 7.07, 10.82], [0.119, 0.545, 10.597], [4.216, 2.88, 5.319], [4.209, 9.627, 11.63], [4.226, 0.554, 15.432], [7.238, 7.04, 12.274], [3.598, 3.383, 9.791], [1.594, 2.156, 5.713], [10.28, 0.24, 6.066], [2.362, 7.375, 8.737], [4.725, 7.953, 9.669], [2.029, 0.169, 12.569], [8.092, 7.309, 8.254], [8.368, 1.584, 9.627], [3.75, 1.895, 11.837], [7.093, 3.526, 10.809], [3.715, 9.208, 7.511], [7.737, 3.964, 12.308], [8.578, 9.438, 9.822], [5.203, 6.975, 5.869], [7.274, 5.462, 12.677], [8.313, 3.641, 7.838], [4.801, 9.694, 16.227], [9.034, 0.247, 10.647], [0.012, 2.103, 7.863], [10.322, 7.369, 9.729], [4.516, 6.73, 7.309], [3.172, 1.799, 5.99], [5.078, 5.465, 5.244], [3.427, 1.845, 7.601], [0.904, 5.505, 11.538], [10.011, 3.787, 9.751], [3.462, 0.288, 5.433], [4.916, 3.97, 7.556], [4.492, 0.45, 13.821], [6.28, 1.012, 11.302], [9.313, 2.744, 8.731], [2.306, 5.916, 12.282], [0.502, 9.185, 8.171], [3.194, 4.203, 18.218], [4.343, 4.202, 21.997], [1.866, 2.446, 23.755], [4.675, 5.951, 23.808], [9.925, 2.444, 23.809], [1.866, 5.949, 23.755], [5.631, 7.909, 17.962], [9.567, 5.932, 18.624], [3.232, 9.448, 22.282], [7.115, 9.45, 23.753], [5.82, 7.697, 23.383], [0.569, 4.194, 23.384], [4.343, 0.699, 21.998], [1.815, 7.699, 21.796], [0.568, 7.695, 23.383], [2.974, 9.421, 20.127], [8.654, 0.714, 18.52], [0.571, 0.695, 23.384], [8.483, 9.447, 22.281], [8.235, 4.357, 18.185], [5.668, 5.896, 19.602], [9.595, 0.696, 21.997], [4.341, 2.351, 18.525], [7.065, 7.695, 21.796], [5.816, 3.647, 17.876], [1.866, 9.447, 23.755], [7.007, 0.222, 14.535], [7.117, 5.95, 23.756], [6.664, 4.757, 15.467], [3.088, 0.683, 18.246], [6.826, 4.158, 19.669], [8.187, 5.91, 20.206], [5.677, 2.452, 20.07], [1.607, 7.684, 19.663], [1.66, 4.155, 19.605], [3.232, 5.951, 22.282], [5.818, 0.698, 23.384], [4.674, 9.448, 23.808], [7.113, 2.447, 23.753], [4.337, 9.512, 18.509], [9.446, 9.26, 18.362], [9.926, 5.945, 23.806], [1.815, 4.198, 21.798], [5.626, 0.689, 18.262], [8.482, 2.445, 22.283], [8.483, 5.946, 22.281], [4.672, 2.451, 23.81], [0.422, 9.438, 19.88], [2.941, 2.453, 20.13], [8.256, 7.502, 18.261], [9.593, 4.194, 21.998], [8.238, 2.584, 20.075], [3.232, 2.45, 22.281], [7.065, 0.697, 21.797], [0.479, 2.265, 19.474], [5.818, 4.199, 23.385], [9.329, 2.647, 18.288], [7.063, 4.199, 21.799], [0.475, 5.903, 20.04], [1.815, 0.7, 21.797], [9.594, 7.697, 21.994], [6.86, 7.675, 19.692], [5.708, 9.41, 20.003], [2.963, 5.961, 20.07], [6.973, 0.668, 19.724], [8.176, 2.216, 16.409], [4.344, 7.7, 21.995], [9.925, 9.445, 23.808], [1.595, 0.587, 19.607], [0.238, 4.279, 18.055], [4.169, 6.04, 18.284], [8.207, 9.341, 20.111], [0.486, 10.395, 17.469], [4.872, 1.959, 16.051], [1.826, 8.357, 15.007], [3.072, 7.744, 18.183], [6.367, 8.612, 16.336], [2.613, 0.565, 15.542], [7.958, 9.463, 16.723], [7.08, 1.075, 12.976], [10.479, 7.277, 14.345], [4.885, 5.804, 16.348], [9.944, 10.202, 14.891], [1.143, 10.058, 15.781], [2.003, 6.455, 13.844], [6.616, 6.949, 15.495], [0.242, 7.568, 18.101], [1.232, 7.404, 14.407], [7.927, 8.045, 13.308], [9.484, 8.843, 13.667], [6.452, 3.026, 16.21], [8.348, 0.467, 15.703], [6.041, 5.831, 15.791]]}, "structure_after_r2SCAN": {"cell_angstrom": [10.5, 10.5, 29.0], "elements": "Si Si O O O O Si Si O Si Si Si O O Si O O O O O Si Si Si O Si Si O O Si Si O Si O O O O O Si Si O O O O O O O O O O O Si O Si O O O Si O O O Si O O O O O O O O Si Si O O O O O O O O Hf Hf O Hf Hf O O Hf O O Hf Hf O O O Hf O O O O O O O Hf O O Hf Hf Hf Hf O O Hf Hf O O O Hf Hf O O O O O O Hf O O Hf Hf O O O O Hf O O Hf O O O Hf O Hf O O O O O Ga O O Ga O O O Ga O O O C O Ga Ga Ga C", "tags": "010100010111011111010101011000001110111100011011101101011010000110011010122222112222222112211212121211111112222112212221112122121212211111221111111111111111111111111", "positions_angstrom": [[0.085, 1.847, 6.262], [1.107, 8.191, 9.282], [5.733, 1.923, 8.924], [1.379, 2.866, 11.349], [9.48, 2.924, 5.63], [9.494, 8.159, 6.202], [8.336, 3.964, 6.257], [0.93, 9.885, 11.551], [6.788, 7.422, 5.972], [2.998, 3.045, 11.334], [6.716, 1.984, 10.207], [3.545, 0.232, 12.527], [6.843, 3.628, 5.683], [3.122, 6.994, 11.637], [4.403, 7.953, 11.28], [3.27, 4.397, 12.222], [5.658, 7.333, 12.062], [8.647, 0.377, 12.142], [8.656, 5.58, 6.153], [-0.045, 8.834, 12.232], [0.212, 9.227, 6.553], [0.172, 3.962, 11.238], [4.4, 2.756, 8.529], [9.405, 3.804, 12.22], [8.275, 7.118, 6.634], [8.735, 7.757, 9.674], [1.776, 9.068, 10.446], [4.267, 8.167, 5.19], [3.259, 9.254, 5.941], [3.869, 7.798, 8.309], [1.657, 8.867, 5.829], [5.261, 3.991, 5.944], [7.257, 2.715, 13.328], [7.972, 6.992, 10.843], [0.109, 0.439, 10.581], [4.216, 2.88, 5.319], [4.159, 9.494, 11.691], [3.994, -0.045, 15.529], [7.195, 6.871, 12.269], [3.605, 3.288, 9.83], [1.594, 2.156, 5.713], [10.28, 0.24, 6.066], [2.362, 7.375, 8.737], [4.707, 7.921, 9.679], [1.932, 0.05, 12.611], [8.092, 7.309, 8.254], [8.379, 1.536, 9.588], [3.725, 1.726, 11.894], [7.122, 3.433, 10.79], [3.715, 9.208, 7.511], [7.757, 3.82, 12.3], [8.54, 9.38, 9.828], [5.203, 6.975, 5.869], [7.242, 5.3, 12.65], [8.313, 3.641, 7.838], [4.57, 9.014, 16.139], [9.019, 0.199, 10.623], [0.012, 2.103, 7.863], [10.308, 7.323, 9.704], [4.516, 6.73, 7.309], [3.172, 1.799, 5.99], [5.078, 5.465, 5.244], [3.427, 1.845, 7.601], [0.947, 5.383, 11.511], [10.021, 3.752, 9.762], [3.462, 0.288, 5.433], [4.916, 3.97, 7.556], [4.27, 0.202, 13.946], [6.291, 0.899, 11.262], [9.313, 2.744, 8.731], [2.348, 5.741, 12.27], [0.502, 9.185, 8.171], [2.858, 3.265, 18.241], [4.093, 3.285, 22.046], [1.616, 1.529, 23.804], [4.425, 5.034, 23.858], [9.675, 1.527, 23.858], [1.617, 5.032, 23.805], [5.464, 7.144, 17.941], [9.335, 5.055, 18.675], [2.982, 8.531, 22.331], [6.865, 8.533, 23.802], [5.57, 6.78, 23.432], [0.319, 3.277, 23.434], [4.093, -0.218, 22.047], [1.565, 6.782, 21.845], [0.318, 6.778, 23.432], [2.717, 8.507, 20.167], [8.389, -0.183, 18.541], [0.321, -0.222, 23.434], [8.233, 8.53, 22.331], [7.959, 3.484, 18.264], [5.423, 5.08, 19.674], [9.345, -0.221, 22.046], [4.092, 1.469, 18.575], [6.816, 6.778, 21.845], [5.424, 3.044, 18.006], [1.616, 8.53, 23.804], [6.835, -0.012, 14.435], [6.867, 5.033, 23.805], [6.365, 4.054, 15.546], [2.862, -0.222, 18.31], [6.582, 3.325, 19.756], [7.948, 5.041, 20.248], [5.462, 1.575, 20.066], [1.394, 6.767, 19.7], [1.387, 3.231, 19.669], [2.982, 5.034, 22.331], [5.568, -0.22, 23.433], [4.424, 8.53, 23.858], [6.863, 1.53, 23.803], [4.095, 8.605, 18.576], [9.222, 8.393, 18.415], [9.676, 5.028, 23.856], [1.565, 3.281, 21.848], [5.389, -0.218, 18.321], [8.232, 1.528, 22.332], [8.233, 5.029, 22.331], [4.422, 1.534, 23.859], [0.164, 8.519, 19.928], [2.704, 1.544, 20.176], [8.04, 6.655, 18.279], [9.343, 3.276, 22.047], [7.989, 1.69, 20.133], [2.983, 1.533, 22.331], [6.815, -0.22, 21.847], [0.225, 1.369, 19.575], [5.568, 3.282, 23.434], [9.074, 1.769, 18.383], [6.813, 3.282, 21.848], [0.228, 5.009, 20.088], [1.565, -0.217, 21.846], [9.344, 6.78, 22.044], [6.624, 6.814, 19.716], [5.445, 8.508, 20.083], [2.721, 5.003, 20.116], [6.722, -0.221, 19.771], [7.847, 1.474, 16.588], [4.094, 6.782, 22.044], [9.675, 8.528, 23.858], [1.342, -0.319, 19.646], [-0.038, 3.376, 18.132], [3.936, 5.014, 18.334], [7.969, 8.454, 20.14], [0.29, 9.634, 17.638], [4.637, 1.278, 16.312], [1.69, 7.909, 15.165], [2.901, 6.788, 18.268], [6.079, 7.861, 16.311], [2.388, 0.044, 15.669], [7.702, 8.676, 16.598], [7.102, 0.932, 12.958], [10.465, 6.892, 14.163], [4.523, 5.07, 16.326], [9.767, 9.732, 15.03], [0.934, 9.548, 15.933], [2.054, 6.157, 13.861], [6.182, 6.235, 15.368], [0.034, 6.683, 18.141], [1.198, 7.021, 14.407], [7.848, 7.804, 13.393], [9.464, 8.48, 13.681], [6.197, 2.384, 16.399], [8.03, -0.216, 15.742], [5.673, 5.117, 15.766]]}, "run_times": ["melt and quench of 2 cells with the learned potential PET-MAD, 64 runs (165 atoms): 2,053 to 5,381 s each on 4 vCPUs (AMD EPYC, Intel Xeon).", "r²SCAN relaxation, 126 runs (165 atoms): 139 to 1,157 s each on 16 vCPUs (AMD EPYC, Intel Xeon).", "HSE06 single point, 4 runs (165 atoms): 400 to 751 s each on 16 vCPUs (AMD EPYC, Intel Xeon)."]}